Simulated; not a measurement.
{"formula": "Cu10Zn", "space_group": "C2/m", "property": "relaxed structure and formation energy", "method": {"name": "r²SCAN", "program": "dft", "known_error": "On alloys and other crystals with few anions or none in our tests, it missed measured formation enthalpies by 0.05 eV per atom and volumes by 1.5% on average. Its competing phases and elements may have used any of our builds. Put on one zero, their energies agreed within 0.13 meV per atom in nine of ten, but about one magnetic run in fifty ended in another state."}, "notes": ["A learned potential took the relaxation's first steps, and DFT finished it. No distortion of lower symmetry was looked for, except any that an order of spins or orbitals brings, so the crystal may be unstable against one.", "The hull is built from a list of measured and predicted phases of these elements, in the same method. Most of those were relaxed by a learned potential and then loosely by DFT, which in a few left the potential's cell as it was.", "In our tests the cohesive energies of 22 transition metals missed by 0.4 eV per atom on average, and a compound carries its elements' errors in proportion.", "The states at the Fermi level are averaged over about 0.1 eV.", "A label such as Cu1 counts that element's sites, in the structure's order.", "The formation energy is relative to fcc Cu and hcp Zn.", "Our list of phases has no other structure of this formula, so none was compared."], "values": {"formation_energy_eV_per_atom": -0.025, "energy_above_hull_meV_per_atom": 2, "cohesive_energy_eV_per_atom": 3.7, "band_gap_eV": 0.0, "states_at_fermi_level_per_eV_per_atom": 0.28, "unenhanced_sommerfeld_coefficient_mJ_per_K2_per_mol_of_atoms": 0.67, "density_g_per_cm3": 9.11, "volume_Å3_per_atom": 11.61, "magnetic_order": "none", "dimensions_of_bonding": 3, "is_polar": false, "nearest_neighbours_Å": {"Cu–Cu": 2.52, "Cu–Zn": 2.55}, "neighbours": {"Cu1": "11 Cu (5 at 2.53, 2 at 2.54 and 4 at 2.55 Å) and 1 Zn at 2.55 Å [cuboctahedron]", "Cu2": "11 Cu at 2.52 to 2.55 Å and 1 Zn at 2.55 Å [cuboctahedron]", "Cu3": "12 Cu (2 at 2.52, 5 at 2.53 and 5 at 2.54 Å) [cuboctahedron]", "Cu4": "10 Cu at 2.52 to 2.57 Å and 2 Zn at 2.56 Å [cuboctahedron]", "Cu5": "10 Cu at 2.52 to 2.57 Å and 2 Zn at 2.56 Å [cuboctahedron]", "Zn": "12 Cu (4 at 2.55 and 8 at 2.56 Å) [cuboctahedron]"}, "shortest_distances_of_other_pairs_Å": {"Zn–Zn": 3.6}, "lowest_mixture_of_other_formulas": [{"formula": "Cu", "share_of_atoms": 0.636}, {"formula": "Cu3Zn", "space_group": "Pm-3m", "share_of_atoms": 0.364, "formation_energy_eV_per_atom": -0.076, "structure_is_by_analogy": true}], "energy_above_that_mixture_meV_per_atom": 2}, "structure": {"cell": {"a": 12.951, "b": 3.604, "c": 5.672, "beta": 105.29}, "sites": [["Cu", "4i", 0.0915, 0, 0.4565], ["Cu", "4i", 0.183, 0, 0.9097], ["Cu", "4i", 0.2729, 0, 0.3642], ["Cu", "4i", 0.3624, 0, 0.8159], ["Cu", "4i", 0.4537, 0, 0.2747], ["Zn", "2a", 0, 0, 0]], "relaxed_in": "r²SCAN", "before_relaxation": {"source": "a guess, made by putting other elements into another crystal's structure, and relaxing or resizing it with learned potentials", "space_group": "C2/m", "cell": {"a": 12.998, "b": 3.575, "c": 5.715, "beta": 105.44}, "sites": [["Cu", "4i", 0.0915, 0, 0.4566], ["Cu", "4i", 0.1828, 0, 0.9102], ["Cu", "4i", 0.2728, 0, 0.3638], ["Cu", "4i", 0.3626, 0, 0.8154], ["Cu", "4i", 0.4538, 0, 0.2741], ["Zn", "2a", 0, 0, 0]]}}, "notes_on_the_results": {"notes": ["The relaxed crystal is itself among the listed phases, one built by analogy with a form of Ni₂Cu₈Zn.", "No lower state came from starting with parallel spins."]}, "run_times": {"relaxation_and_ground_state": ["The learned potential PET-MAD, first guess at the structure, which DFT may not use (11 atoms): 15 s on 4 vCPUs (Intel Xeon).", "r²SCAN single point, 2 runs (11 atoms): 16 s (240 k-points, light settings) and 17 s (80 k-points, spin-polarised) on 4 vCPUs (AMD EPYC).", "r²SCAN single point, 3 runs (11 atoms): from 8 s (240 k-points, spin-polarised, light settings) to 18 s (800 k-points) on 16 vCPUs (AMD EPYC), summing to 36 s.", "r²SCAN relaxation, 2 runs (11 atoms, 5 steps): 13 s (336 k-points) and 25 s (800 k-points) on 16 vCPUs (AMD EPYC).", "r²SCAN single point with band energies (11 atoms, 405 k-points, bands at 501 k-points): 27 s on 16 vCPUs (AMD EPYC).", "Together these used 30 vCPU-minutes."]}}